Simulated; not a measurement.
{"series": "A molecule parts over two of the surface's atoms (the etchant: HX; the proton's relay: none; the surface: bare anatase TiO₂(101); the earlier steps: 1 × HX on one O; the atoms to which its halves are drawn: Ti and OH)", "what_changes": "the halogen X", "about": "These values are gathered from the members' own records, and the series may have further members that aren't given here. A pair of members is compared in the methods that have both. The methods disagree on it if two put it in opposite orders, each by more than any stated margin, and it's otherwise too close to tell if one is within that margin. Signs are counted likewise. A percentage is null where the mean size is within the margin. Agreement between methods doesn't show that they're right.", "quantities": [{"quantity": "the barrier from the lowest earlier minimum on the surface to the saddle, in eV", "methods_and_checks": ["Plane-wave PAW DFT on slabs in the DFT code, with no zero-point terms. A learned potential proposed the structures, r²SCAN+rVV10 converged them, and any other method is a single point on those. This sort of step hasn't been checked against measurements. Where 17 saddles from the same search were set against experiments, mostly for small molecules on silicon and metals, r²SCAN+rVV10's energy from the gas was off by 0.38 eV on average (70% of their mean size), and too low in 16. RPBE has no dispersion term, so can put a state that dispersion binds, as it does a large adsorbed molecule, far too high. The methods' agreement is therefore also counted without it."], "members": [{"member": "F", "note": "Its own record lists a doubt. It counts from the gas bound at another site.", "r²SCAN+rVV10": 0.38, "HSE06-D3(BJ)": 0.37, "rev-vdW-DF2": 0.35, "RPBE": 0.29, "ωB97M-V": 0.42}, {"member": "Cl", "note": "Its own record lists a doubt. It counts from the gas bound at another site.", "r²SCAN+rVV10": 0.55, "HSE06-D3(BJ)": 0.55, "rev-vdW-DF2": 0.53, "RPBE": 0.49, "ωB97M-V": 0.63}], "agreement": {"margin": 0.03, "all methods but RPBE": {"on_each_member's_sign": {"agree": 2, "disagree": 0}, "on_each_pair's_order": {"agree": 1, "disagree": 0}}, "all methods": {"on_each_member's_sign": {"agree": 2, "disagree": 0}, "on_each_pair's_order": {"agree": 1, "disagree": 0}}, "HSE06-D3(BJ) against r²SCAN+rVV10": {"on_each_member's_sign": {"agree": 2, "disagree": 0}, "on_each_pair's_order": {"agree": 1, "disagree": 0}, "mean_difference": -0.005, "mean_absolute_difference_as_percent_of_the_mean_size": 1.1, "mean_absolute_difference_in_changes_between_members_as_percent_of_their_mean_size": 5.9}, "rev-vdW-DF2 against r²SCAN+rVV10": {"on_each_member's_sign": {"agree": 2, "disagree": 0}, "on_each_pair's_order": {"agree": 1, "disagree": 0}, "mean_difference": -0.025, "mean_absolute_difference_as_percent_of_the_mean_size": 5.4, "mean_absolute_difference_in_changes_between_members_as_percent_of_their_mean_size": 5.9}, "ωB97M-V against r²SCAN+rVV10": {"on_each_member's_sign": {"agree": 2, "disagree": 0}, "on_each_pair's_order": {"agree": 1, "disagree": 0}, "mean_difference": 0.06, "mean_absolute_difference_as_percent_of_the_mean_size": 12.9, "mean_absolute_difference_in_changes_between_members_as_percent_of_their_mean_size": 23.5}, "RPBE against r²SCAN+rVV10": {"on_each_member's_sign": {"agree": 2, "disagree": 0}, "on_each_pair's_order": {"agree": 1, "disagree": 0}, "mean_difference": -0.075, "mean_absolute_difference_as_percent_of_the_mean_size": 16.1, "mean_absolute_difference_in_changes_between_members_as_percent_of_their_mean_size": 17.6}}}, {"quantity": "the largest rise on the whole way from the reactants to the products, any desorption included, in eV", "methods_and_checks": ["Plane-wave PAW DFT on slabs in the DFT code, with no zero-point terms. A learned potential proposed the structures, r²SCAN+rVV10 converged them, and any other method is a single point on those. This sort of step hasn't been checked against measurements. Where 17 saddles from the same search were set against experiments, mostly for small molecules on silicon and metals, r²SCAN+rVV10's energy from the gas was off by 0.38 eV on average (70% of their mean size), and too low in 16. RPBE has no dispersion term, so can put a state that dispersion binds, as it does a large adsorbed molecule, far too high. The methods' agreement is therefore also counted without it."], "members": [{"member": "F", "note": "Its own record lists a doubt. In r²SCAN+rVV10 its surface after the step lies 0.18 eV above the lowest product found, so a better way to the gas may need up to that much less. Once what leaves is taken away, F147 moves by 1.9 Å and bonds to Ti115. No path with both motions was calculated, and one may rise higher.", "r²SCAN+rVV10": 0.87, "HSE06-D3(BJ)": 0.9, "rev-vdW-DF2": 0.73, "RPBE": 0.29, "ωB97M-V": 0.82}, {"member": "Cl", "note": "Its own record lists a doubt. It counts from the gas bound at another site. Once what leaves is taken away, Cl147 moves by 2.4 Å and bonds to Ti115. No path with both motions was calculated, and one may rise higher.", "r²SCAN+rVV10": 0.8, "HSE06-D3(BJ)": 0.69, "rev-vdW-DF2": 0.67, "RPBE": 0.49, "ωB97M-V": 0.73}], "agreement": {"margin": 0.03, "all methods but RPBE": {"on_each_member's_sign": {"agree": 2, "disagree": 0}, "on_each_pair's_order": {"agree": 1, "disagree": 0}}, "all methods": {"on_each_member's_sign": {"agree": 2, "disagree": 0}, "on_each_pair's_order": {"agree": 0, "disagree": 1}}, "HSE06-D3(BJ) against r²SCAN+rVV10": {"on_each_member's_sign": {"agree": 2, "disagree": 0}, "on_each_pair's_order": {"agree": 1, "disagree": 0}, "mean_difference": -0.04, "mean_absolute_difference_as_percent_of_the_mean_size": 8.4, "mean_absolute_difference_in_changes_between_members_as_percent_of_their_mean_size": 200.0}, "rev-vdW-DF2 against r²SCAN+rVV10": {"on_each_member's_sign": {"agree": 2, "disagree": 0}, "on_each_pair's_order": {"agree": 1, "disagree": 0}, "mean_difference": -0.135, "mean_absolute_difference_as_percent_of_the_mean_size": 16.2, "mean_absolute_difference_in_changes_between_members_as_percent_of_their_mean_size": 14.3}, "ωB97M-V against r²SCAN+rVV10": {"on_each_member's_sign": {"agree": 2, "disagree": 0}, "on_each_pair's_order": {"agree": 1, "disagree": 0}, "mean_difference": -0.06, "mean_absolute_difference_as_percent_of_the_mean_size": 7.2, "mean_absolute_difference_in_changes_between_members_as_percent_of_their_mean_size": 28.6}, "RPBE against r²SCAN+rVV10": {"on_each_member's_sign": {"agree": 2, "disagree": 0}, "on_each_pair's_order": {"agree": 0, "disagree": 1}, "mean_difference": -0.445, "mean_absolute_difference_as_percent_of_the_mean_size": 53.3, "mean_absolute_difference_in_changes_between_members_as_percent_of_their_mean_size": 385.7}}}, {"quantity": "the saddle's energy from the gas, in eV", "methods_and_checks": ["Plane-wave PAW DFT on slabs in the DFT code, with no zero-point terms. A learned potential proposed the structures, r²SCAN+rVV10 converged them, and any other method is a single point on those. This sort of step hasn't been checked against measurements. Where 17 saddles from the same search were set against experiments, mostly for small molecules on silicon and metals, r²SCAN+rVV10's energy from the gas was off by 0.38 eV on average (70% of their mean size), and too low in 16. RPBE has no dispersion term, so can put a state that dispersion binds, as it does a large adsorbed molecule, far too high. The methods' agreement is therefore also counted without it."], "members": [{"member": "F", "note": "Its own record lists a doubt.", "r²SCAN+rVV10": -0.46, "HSE06-D3(BJ)": -0.34, "rev-vdW-DF2": -0.33, "RPBE": 0.07, "ωB97M-V": -0.32}, {"member": "Cl", "note": "Its own record lists a doubt.", "r²SCAN+rVV10": -0.19, "HSE06-D3(BJ)": -0.18, "rev-vdW-DF2": -0.1, "RPBE": 0.38, "ωB97M-V": -0.01}], "agreement": {"margin": 0.03, "all methods but RPBE": {"on_each_member's_sign": {"agree": 1, "disagree": 0, "too_close_to_tell": 1}, "on_each_pair's_order": {"agree": 1, "disagree": 0}}, "all methods": {"on_each_member's_sign": {"agree": 0, "disagree": 2}, "on_each_pair's_order": {"agree": 1, "disagree": 0}}, "HSE06-D3(BJ) against r²SCAN+rVV10": {"on_each_member's_sign": {"agree": 2, "disagree": 0}, "on_each_pair's_order": {"agree": 1, "disagree": 0}, "mean_difference": 0.065, "mean_absolute_difference_as_percent_of_the_mean_size": 20.0, "mean_absolute_difference_in_changes_between_members_as_percent_of_their_mean_size": 40.7}, "rev-vdW-DF2 against r²SCAN+rVV10": {"on_each_member's_sign": {"agree": 2, "disagree": 0}, "on_each_pair's_order": {"agree": 1, "disagree": 0}, "mean_difference": 0.11, "mean_absolute_difference_as_percent_of_the_mean_size": 33.8, "mean_absolute_difference_in_changes_between_members_as_percent_of_their_mean_size": 14.8}, "ωB97M-V against r²SCAN+rVV10": {"on_each_member's_sign": {"agree": 1, "disagree": 0, "too_close_to_tell": 1}, "on_each_pair's_order": {"agree": 1, "disagree": 0}, "mean_difference": 0.16, "mean_absolute_difference_as_percent_of_the_mean_size": 49.2, "mean_absolute_difference_in_changes_between_members_as_percent_of_their_mean_size": 14.8}, "RPBE against r²SCAN+rVV10": {"on_each_member's_sign": {"agree": 0, "disagree": 2}, "on_each_pair's_order": {"agree": 1, "disagree": 0}, "mean_difference": 0.55, "mean_absolute_difference_as_percent_of_the_mean_size": 169.2, "mean_absolute_difference_in_changes_between_members_as_percent_of_their_mean_size": 14.8}}}, {"quantity": "the adsorption energy, in eV", "methods_and_checks": ["Plane-wave PAW DFT on slabs in the DFT code, with no zero-point terms. A learned potential proposed the structures, r²SCAN+rVV10 converged them, and any other method is a single point on those. This sort of step hasn't been checked against measurements. Where 17 saddles from the same search were set against experiments, mostly for small molecules on silicon and metals, r²SCAN+rVV10's energy from the gas was off by 0.38 eV on average (70% of their mean size), and too low in 16. RPBE has no dispersion term, so can put a state that dispersion binds, as it does a large adsorbed molecule, far too high. The methods' agreement is therefore also counted without it."], "members": [{"member": "F", "note": "Its own record lists a doubt.", "HSE06-D3(BJ)": -0.71, "rev-vdW-DF2": -0.68, "RPBE": -0.22, "ωB97M-V": -0.75}, {"member": "Cl", "note": "Its own record lists a doubt.", "HSE06-D3(BJ)": -0.73, "rev-vdW-DF2": -0.62, "RPBE": -0.11, "ωB97M-V": -0.64}]}, {"quantity": "the reaction energy, in eV", "methods_and_checks": ["Plane-wave PAW DFT on slabs in the DFT code, with no zero-point terms. A learned potential proposed the structures, r²SCAN+rVV10 converged them, and any other method is a single point on those. This sort of step hasn't been checked against measurements. Where 17 saddles from the same search were set against experiments, mostly for small molecules on silicon and metals, r²SCAN+rVV10's energy from the gas was off by 0.38 eV on average (70% of their mean size), and too low in 16. RPBE has no dispersion term, so can put a state that dispersion binds, as it does a large adsorbed molecule, far too high. The methods' agreement is therefore also counted without it."], "members": [{"member": "F", "note": "Its own record lists a doubt. It's to the lowest product found. The path's own is -0.14 eV in r²SCAN+rVV10. The lowest product also has Ti133–F145 formed, and Ti138–F145 parted, which its energy includes.", "r²SCAN+rVV10": -0.32, "HSE06-D3(BJ)": -0.28, "rev-vdW-DF2": -0.27, "RPBE": -0.35, "ωB97M-V": -0.27}, {"member": "Cl", "note": "Its own record lists a doubt.", "r²SCAN+rVV10": 0.06, "HSE06-D3(BJ)": -0.06, "rev-vdW-DF2": 0.05, "RPBE": 0.05, "ωB97M-V": 0.09}], "agreement": {"margin": 0.03, "all methods but RPBE": {"on_each_member's_sign": {"agree": 1, "disagree": 1}, "on_each_pair's_order": {"agree": 1, "disagree": 0}}, "all methods": {"on_each_member's_sign": {"agree": 1, "disagree": 1}, "on_each_pair's_order": {"agree": 1, "disagree": 0}}, "HSE06-D3(BJ) against r²SCAN+rVV10": {"on_each_member's_sign": {"agree": 1, "disagree": 1}, "on_each_pair's_order": {"agree": 1, "disagree": 0}, "mean_difference": -0.04, "mean_absolute_difference_as_percent_of_the_mean_size": 42.1, "mean_absolute_difference_in_changes_between_members_as_percent_of_their_mean_size": 42.1}, "rev-vdW-DF2 against r²SCAN+rVV10": {"on_each_member's_sign": {"agree": 2, "disagree": 0}, "on_each_pair's_order": {"agree": 1, "disagree": 0}, "mean_difference": 0.02, "mean_absolute_difference_as_percent_of_the_mean_size": 15.8, "mean_absolute_difference_in_changes_between_members_as_percent_of_their_mean_size": 15.8}, "ωB97M-V against r²SCAN+rVV10": {"on_each_member's_sign": {"agree": 2, "disagree": 0}, "on_each_pair's_order": {"agree": 1, "disagree": 0}, "mean_difference": 0.04, "mean_absolute_difference_as_percent_of_the_mean_size": 21.1, "mean_absolute_difference_in_changes_between_members_as_percent_of_their_mean_size": 5.3}, "RPBE against r²SCAN+rVV10": {"on_each_member's_sign": {"agree": 2, "disagree": 0}, "on_each_pair's_order": {"agree": 1, "disagree": 0}, "mean_difference": -0.02, "mean_absolute_difference_as_percent_of_the_mean_size": 10.5, "mean_absolute_difference_in_changes_between_members_as_percent_of_their_mean_size": 5.3}}}]}